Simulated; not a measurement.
{"property": "adsorption energy", "adsorbate": "Ta(NMe2)5", "adsorbate_name": "pentakis(dimethylamido)tantalum", "adsorbate_formula": "C10H30N5Ta", "surface": "TiN(111), with a full layer of O in the places of the next N", "series": ["Adsorption of compounds of Ta on TiN(111), with a full layer of O in the places of the next N, changing the ligands", "Adsorption of Ta(NMe2)5 on TiN(111), changing how the surface is ended"], "definition": "The energy of the slab with one adsorbate, less those of the relaxed clean slab and the free adsorbate, so that a negative one means binding. It has no zero-point, thermal or spin–orbit term.", "method": "Plane-wave PAW DFT, with a dipole correction and Gaussian smearing of 0.2 eV, extrapolated to none. r²SCAN+rVV10 relaxed the slabs at a cutoff of 570 eV with a shifted 2×2 mesh, and their energies are single points with a shifted 3×3 mesh. rev-vdW-DF2 and vdW-DF2 each relaxed the lowest structure and its references again, with no search of its own (so a looser form may be lower in it) and with the slab scaled to its own lattice, at 510 eV (570 for vdW-DF2). The free adsorbate is in a box, at Γ with 0.01 eV of smearing, relaxed from a conformer that the learned potential OrbMol chose. The DFT code's cutoffs are the middle of a smooth edge, and its single points have its search for lower electronic states. The slab's runs have no spin.", "slab": "The slab was cut from the bulk crystal, with 7 atomic layers, of which 4 are Ti. The lowest 3 are held at the bulk's places. A held layer of O covers its back. Its pattern was then repeated in a wider cell. Its cell has 76 Ti, 57 N and 38 O, and one adsorbate on one side, which is 0.68 per nm².", "search": "The learned potential PET-MAD with D3 and another learned potential proposed poses from 240 starts and 48 further moves. DFT took a few steps in 10 trials, and went on to relax 4. The search was for the whole molecule, and didn't look for its reactions, whose products may lie much lower. Starts were put in contact, so a barrier may lie between the gas and a structure here.", "known_errors": "This sort of face wasn't checked against measurements. On others r²SCAN+rVV10 mostly bound small adsorbates too strongly, with mean errors of 23% for atoms, radicals and CO on bare metals, 31% for other molecules there and 41% on bare conducting compounds. Against the RPA on its own structures, on Cu, Ru, Mo and TiN, r²SCAN+rVV10 bound molecules more strongly by 0.42 eV on average (44%, in 38 cases), and atoms and radicals by 0.45 eV (12%, in 17). rev-vdW-DF2 did so by 21% and 13%. In 70 random cases, two searches that were at least as thorough as this one differed by over 0.05 eV in five (by up to 1.2 eV, or about 50%), and in a sixth only one of them found a minimum with the molecule whole. So a lower structure is missed in a few per cent or more. In 25 cases, 1.3 to 2 times the area moved the energy by 0.02 eV on average (1%), and 0.19 at most. On ten metallic faces two more held layers moved CO's and O's energies by 0.06 eV on average (2%), and by 0.13 at most.", "notes": ["The full, ordered layer is an idealised ending."], "doubts": ["Some of these results are doubtful; see the notes after them."], "adsorption_energy_eV": {"r²SCAN+rVV10": -1.89, "rev-vdW-DF2": -1.63, "vdW-DF2": -2.22}, "agreement": "The 3 functionals agree on the sign. They span 0.59 eV, or 31% of r²SCAN+rVV10's value.", "in_r²SCAN+rVV10": {"geometry": {"about": "A bond here is a distance within 0.4 Å of the sum of two covalent radii, or 0.3 Å with H.", "binding": "1 of its N is bonded to 1 Ti of the surface. Within the slab 3 Ti–N bonds opened.", "bonds_to_the_surface": {"adsorbate N (which had bonds to 2 C and 1 Ta) to surface Ti (which had 3 N and 3 O among its neighbours)": {"ang": [2.03], "bond_index_ICOBI": [0.68]}}, "height_of_its_lowest_N_over_the_outermost_O_ang": 2.64, "its_most_changed_bonds_free_and_adsorbed_ang": {"Ta–N": [[2.026, 2.403], [2.042, 1.945], [2.042, 1.989], [1.985, 1.957]], "C–N": [[1.444, 1.483], [1.448, 1.483], [1.453, 1.461], [1.444, 1.452]], "C–H": [[1.1, 1.089], [1.1, 1.091], [1.101, 1.093], [1.091, 1.099]]}, "angles_free_and_adsorbed_deg": {"at its bonded N": [[111.0, 121.7, 127.1], [105.6, 106.7, 117.0]]}, "largest_move_in_the_slab_but_for_H_ang": {"Ti": 1.62}, "shortest_distance_to_its_periodic_images_ang": 6.31}, "parts_of_the_energy_eV": {"straining_the_slab": 1.56, "straining_the_adsorbate": 1.37, "between_its_periodic_images_without_the_slab": -0.02, "joining_the_two_in_those_shapes": -4.8}, "rVV10's_term_within_the_whole_eV": -0.76, "bader_charges_e": {"net_on_the_adsorbate's_atoms": 0.33, "at_its_closest_bonds_before_and_after": {"adsorbate N (which had bonds to 2 C and 1 Ta)": [-1.22, -1.24], "surface Ti (which had 3 N and 3 O among its neighbours)": [2.09, 2.19]}}, "dipole_of_the_free_adsorbate_debye": 0.68, "work_function_clean_and_covered_eV": [5.63, 3.03], "d_band_centre_of_the_clean_site_from_the_fermi_level_eV": {"Ti": 0.69}, "other_relaxed_structures": [{"binding": "1 of its N is bonded to 1 Ti of the surface. Within the slab 3 Ti–N bonds opened.", "closest_bonds": ["adsorbate N (which had bonds to 2 C and 1 Ta) to surface Ti (which had 3 N and 3 O among its neighbours), 2.04 Å"], "energy_from_the_same_zero_eV": -1.86}, {"binding": "2 of its N are each bonded to 1 Ti of the surface. Within the slab 3 Ti–N bonds opened.", "closest_bonds": ["adsorbate N (which had bonds to 2 C and 1 Ta) to surface Ti (which had 3 N and 3 O among its neighbours), 2.13 Å", "adsorbate N (which had bonds to 2 C and 1 Ta) to surface Ti (which had 3 N and 3 O among its neighbours), 2.46 Å"], "energy_from_the_same_zero_eV": -1.83}, {"binding": "No atom of it is within bonding distance of the surface, and it has no ordinary hydrogen bond.", "energy_from_the_same_zero_eV": -1.03}], "structure": {"about": "In Å, from the slab's nearest atom, with z along the outward normal.", "cell_ang": [[13.02, 0.0, 0.0], [-6.51, 11.276, 0.0], [0.0, 0.0, 33.0]], "adsorbate": ["Ta 0.68 -1.22 3.49", "C 0.16 1.81 2.16", "N -0.26 0.40 1.98", "C -1.72 0.35 2.20", "H 0.02 2.10 3.20", "H 1.20 1.96 1.87", "H -0.45 2.47 1.53", "H -1.95 0.44 3.27", "H -2.15 -0.58 1.83", "H -2.22 1.18 1.68", "C 1.36 1.27 5.17", "N 0.46 0.16 4.90", "C -0.38 -0.12 6.04", "H 0.81 2.20 5.37", "H 2.03 1.46 4.33", "H 1.98 1.06 6.05", "H -0.98 -1.02 5.88", "H -1.07 0.71 6.25", "H 0.23 -0.30 6.94", "C -2.03 -2.58 3.61", "N -0.74 -2.45 2.97", "C -0.52 -3.49 1.98", "H -2.22 -1.76 4.31", "H -2.10 -3.53 4.16", "H -2.83 -2.57 2.86", "H -0.53 -4.49 2.43", "H 0.43 -3.35 1.46", "H -1.31 -3.45 1.22", "C 3.20 -0.10 2.29", "N 2.35 -1.28 2.47", "C 3.11 -2.51 2.26", "H 2.65 0.82 2.44", "H 3.61 -0.08 1.28", "H 4.04 -0.12 3.00", "H 3.89 -2.61 3.03", "H 2.47 -3.38 2.30", "H 3.60 -2.48 1.29", "C 0.90 -3.91 5.14", "N 1.33 -2.57 4.84", "C 2.47 -2.21 5.66", "H 0.02 -4.18 4.57", "H 1.69 -4.64 4.92", "H 0.66 -4.02 6.21", "H 2.21 -2.17 6.73", "H 3.28 -2.94 5.55", "H 2.87 -1.23 5.38"], "nearest_atoms_of_the_slab": ["Ti 0.00 0.00 0.00", "O 4.45 -1.00 -0.69", "O -0.34 -4.57 -0.71", "O -1.03 1.37 -0.60", "O 2.04 -2.78 -0.67", "O -3.08 -3.37 -0.68", "O -0.69 -1.61 -0.52", "O 1.73 0.20 -0.52", "O 4.78 -3.96 -0.69", "O -3.42 -0.40 -0.67", "O 1.36 3.15 -0.67", "O 4.11 1.97 -0.69", "O -1.37 4.34 -0.69", "O -3.77 2.56 -0.69", "Ti 0.35 -2.94 -1.71", "Ti -2.05 -4.73 -1.61", "Ti -0.32 2.93 -1.72", "Ti 2.70 -1.19 -1.70", "Ti 5.11 0.58 -1.60", "Ti 3.05 -4.13 -1.60", "Ti -2.72 1.15 -1.72", "Ti 5.48 -2.38 -1.63", "Ti -2.38 -1.76 -1.70", "Ti 2.36 1.76 -1.70", "O -2.75 -6.33 -0.69", "O 2.40 -5.75 -0.69", "O 6.84 0.78 -0.69", "N 0.71 1.63 -2.91", "N -1.77 -0.21 -2.91", "N 1.05 -1.43 -2.90"]}}, "as_the_other_functionals_relaxed_it": {"rev-vdW-DF2": {"lattice_longer_by_percent": 0.1, "bond_from_its_N_to_Ti_ang": 2.05}, "vdW-DF2": {"lattice_longer_by_percent": 2.5, "bond_from_its_N_to_Ti_ang": 2.08}}, "orbital_levels_from_the_vacuum_eV": {"about": "An empty level within 1.2 eV of the vacuum is left out.", "r²SCAN+rVV10": {"free_adsorbate": {"highest_filled": -4.47}}}, "notes_on_the_results": {"doubts": ["It counts as whole, but has 1 Ta–N bond stretched by over 18%, and so has gone part of the way to a reaction."]}, "runs_below": "They are those on the slab with its adsorbate, and any that ran out of memory. The references' had like inputs, and are left out with their warnings. The first steps were stopped after six on purpose, which the DFT code can call a failure.", "run_times": ["run in the DFT code that needed more memory, 10 runs: 96 to 1,103 s each on 8 vCPUs (AMD EPYC, Intel Xeon).", "relaxations with a learned potential, and not DFT (217 atoms): 44 s on one shared H100.", "search for poses with the learned potential PET-MAD-S 1.6.0 and D3 (217 atoms): 3,848 s on 16 vCPUs (Intel Xeon).", "r²SCAN+rVV10 first steps from several poses in the DFT code, 3 runs (217 atoms): 925 to 1,584 s each on 16 vCPUs (AMD EPYC).", "r²SCAN+rVV10 relaxation, 4 runs (217 atoms): 702 to 1,683 s each on 16 vCPUs (AMD EPYC, Intel Xeon).", "r²SCAN+rVV10 single point, 4 runs (217 atoms): 532 to 1,437 s each on 32 vCPUs (Intel Xeon).", "rev-vdW-DF2 relaxation (217 atoms): 647 s on 16 vCPUs (AMD EPYC).", "rev-vdW-DF2 single point (217 atoms): 378 s on 32 vCPUs (Intel Xeon).", "vdW-DF2 relaxation (217 atoms): 1,537 s on 16 vCPUs (Intel Xeon).", "vdW-DF2 single point (217 atoms): 461 s on 32 vCPUs (Intel Xeon).", "run in the DFT code that needed more memory: 967 s on 16 vCPUs (AMD EPYC)."]}